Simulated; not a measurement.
{"formula": "Mg3MoN4", "space_group": "Pmn2_1", "property": "dielectric response", "method": {"name": "r²SCAN perturbation theory, at 0 K", "program": "dft", "known_error": "In our tests against measurements, in r²SCAN, electronic permittivities under 5, in transition metals' compounds, were typically 10% off (4 crystals), and static ones under 20 were 4% off (85, mostly measured at room temperature)."}, "notes": ["The indices and the reflectance, at normal incidence, hold well below the gap and above the vibrations, and the polarisability is by Clausius and Mossotti's relation. A single permittivity is a mean over directions, and the single index and the reflectance follow from the mean electronic permittivity. The principal indices are listed lowest first, and the birefringence is their spread.", "Tensors have x along a and y in the plane of a and b, and a Born tensor is that of the atom at its site's listed position, with a row for each direction of the field. An element's sites are numbered in the structure's order.", "The listed frequencies are harmonic, at Γ and transverse, with each degenerate set given once. Stability away from Γ wasn't calculated.", "The static permittivity is for a cell that keeps its shape, so it leaves out any part from a piezoelectric strain.", "The remaining notes are on the crystal's structure and ground state.", "The gap in r²SCAN is typically 20 to 30% too narrow, by our tests."], "caution": "The crystal's structure or ground state is in some doubt; see the notes after the results.", "values": {"static_permittivity": 9.64, "electronic_permittivity": 4.88, "ionic_permittivity": 4.76, "refractive_index": 2.21, "principal_refractive_indices": [2.164, 2.218, 2.246], "birefringence": 0.082, "reflectance_below_the_gap": 0.142, "electronic_polarisability_Å3_per_formula_unit": 13.8, "static_permittivity_tensor": [[9.46, 0, 0], [0, 8.59, 0], [0, 0, 10.9]], "electronic_permittivity_tensor": [[4.92, 0, 0], [0, 4.68, 0], [0, 0, 5.04]], "born_charges_e": [{"site": "Mg1", "mean": 2.09, "tensor": [[2.57, 0, 0], [0, 1.51, 0.11], [0, -0.58, 2.2]]}, {"site": "Mg2", "mean": 2.11, "tensor": [[1.79, -0.31, -0.3], [0.37, 2.39, 0.05], [0.45, -0.3, 2.16]]}, {"site": "Mo", "mean": 3.33, "tensor": [[3.54, 0, 0], [0, 2.89, 0.01], [0, 0.09, 3.56]]}, {"site": "N1", "mean": -2.33, "tensor": [[-1.53, 0, 0], [0, -3.56, -0.67], [0, -0.67, -1.9]]}, {"site": "N2", "mean": -2.33, "tensor": [[-1.41, 0, 0], [0, -1.22, -0.01], [0, -0.06, -4.37]]}, {"site": "N3", "mean": -2.5, "tensor": [[-3.38, 1.24, -0.73], [0.72, -2.2, 0.35], [-0.68, 0.3, -1.91]]}], "infrared_active_frequencies_cm-1": [175, 187, 218, 238, 239, 271, 291, 303, 304, 306, 321, 343, 358, 364, 371, 381, 443, 452, 458, 471, 473, 516, 518, 525, 527, 530, 536, 560, 694, 715, 736, 761, 773, 876, 881], "permittivity_that_each_adds": [0.0, 0.0, 0.0, 0.0, 0.03, 0.05, 0.49, 0.0, 0.0, 0.23, 0.11, 0.49, 0.21, 0.02, 0.22, 0.03, 0.05, 0.03, 0.02, 0.48, 0.0, 0.02, 0.03, 0.03, 0.18, 0.45, 0.02, 0.03, 0.7, 0.0, 0.48, 0.09, 0.26, 0.0, 0.0], "other_optical_frequencies_cm-1": [150, 190, 241, 284, 322, 438, 469, 533, 560, 758], "highest_polar_longitudinal_frequency_cm-1": 882}, "structure": {"cell": {"a": 6.727, "b": 5.816, "c": 5.227}, "sites": [["Mg", "2a", 0, 0.1612, 0], ["Mg", "4b", 0.2476, 0.3309, 0.4993], ["Mo", "2a", 0, 0.8293, 0.4905], ["N", "2a", 0, 0.1351, 0.5967], ["N", "2a", 0, 0.8266, 0.1379], ["N", "4b", 0.2306, 0.6774, 0.5974]], "relaxed_in": "r²SCAN", "starting_structure": "a calculated one from the Materials Project"}, "ground_state": {"method": "r²SCAN", "program": "dft", "energy_above_hull_meV_per_atom": 0, "magnetic_order": "none"}, "notes_on_the_results": {"notes": ["Of the 4.76 that the ions add to the mean permittivity, 0.70 comes from the vibration at 694 cm⁻¹ (kinetic energy 82% N and 17% Mo), 0.49 from that at 291 cm⁻¹ (59% Mg and 35% Mo) and 0.49 from that at 343 cm⁻¹ (76% Mg and 18% Mo). The polar vibrations' mean frequency, weighted by what each adds and taken over inverse squares, is 429 cm⁻¹.", "The lowest optical vibration's kinetic energy is 53% Mo, 25% Mg and 23% N, and the highest one's 98% N.", "The remaining notes are on the crystal's structure and ground state.", "Learned potentials relaxed some other structures of this formula and put them higher, and DFT didn't calculate them, so one may still be lower."]}, "run_times": {"this_property": ["r²SCAN DFPT Γ-point phonons, permittivity and Born charges with their ground state (16 atoms, 48 k-points, 192-point k-mesh for the field's response in a reduced basis): 3.6 min on 16 vCPUs (AMD EPYC)."]}}